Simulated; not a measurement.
{"formula": "CaMg(CO3)2", "space_group": "R-3", "property": "relaxed structure and ground state", "method": {"name": "HSEsol", "program": "dft", "in_general": "The crystal is relaxed with density functional theory in a plane-wave PAW code, using HSEsol, a hybrid of PBEsol with a quarter of exact exchange at short range, with spin. DFT starts from a learned potential's guess (PET-MAD or PET-OMat) where that lies near the starting structure, and from the starting structure too where the guess goes far. A few collinear magnetic orders are tried wherever a moment survives, and the relaxation keeps the starting symmetry unless such an order lowers it. All this is at 0 K, for perfectly ordered crystals, without zero-point energy, spin–orbit coupling, a Hubbard U or long-range dispersion forces. Here r²SCAN relaxes each crystal first and searches its magnetic orders. HSEsol then relaxes it again on a coarser k-mesh, and its energy is corrected to the usual mesh by the change that r²SCAN shows between the two. In HSE06, where we tested it, that leaves an error of about 2 meV per atom in an insulator, and up to 20 in a metal. Where both functionals give a crystal no moments and a gap of over 0.15 eV, and r²SCAN shows that the coarser mesh displaces its structure, that is corrected in the same way.", "caveats": ["HSEsol keeps HSE06's screening length, which HSE06's authors chose partly by its agreement with 13 solids' measured band gaps, and this crystal may have been among them."]}, "structure": {"cell": {"a": 4.777, "c": 15.843}, "sites": [["Ca", "3a", 0, 0, 0], ["Mg", "3b", 0, 0, 0.5], ["C", "6c", 0, 0, 0.2427], ["O", "18f", 0.033, 0.2819, 0.2437]], "relaxed_in": "HSEsol", "starting_structure": "a measured one from the Crystallography Open Database", "before_relaxation": {"space_group": "R-3", "cell": {"a": 4.807, "c": 16.002}, "sites": [["Ca", "3a", 0, 0, 0], ["Mg", "3b", 0, 0, 0.5], ["C", "6c", 0, 0, 0.2429], ["O", "18f", 0.0354, 0.2834, 0.2439]]}}, "values": {"volume_Å3_per_atom": 10.44, "density_g_per_cm3": 2.93, "formation_energy_eV_per_atom": -2.312, "band_gap_eV": 7.21, "least_direct_gap_eV": 7.71, "magnetic_order": "none"}, "measured": ["Measured at 297 K: a = 4.807 Å and c = 16.002 Å (Reeder and Markgraf, American Mineralogist 71, 795, 1986; COD 9001004). The relaxed volume is 2.2% smaller. In the measured cell, the relaxed fractional coordinates put every atom within 0.02 Å of its measured place."], "notes_on_the_results": {"notes": ["Relaxed CaMg(CO₃)₂: space group R-3, 10 atoms in the primitive cell, 10.44 Å³ per atom, 2.93 g/cm³", "Neighbours: Ca has 6 O at 2.36 Å [CaO₆ octahedron]. Mg has 6 O at 2.07 Å [MgO₆ octahedron]. C has 3 O at 1.28 Å. O has 1 C at 1.28 Å, 1 Mg at 2.07 Å and 1 Ca at 2.36 Å. The shortest Ca–Mg distance is 3.82 Å.", "Formation energy: −2.312 eV per atom, from fcc Ca (space group Fm-3m), hcp Mg (space group P6_3/mmc), graphite (space group P6_3/mmc) and O₂ molecules.", "Magnetism: no moments.", "r²SCAN had relaxed the crystal to 10.64 Å³ per atom.", "Band gap (HSEsol): 7.21 eV, indirect, from a point near k = (0.47, 0.09, 0.11) to a point near k = (0, 0, 1.15). The least direct gap is 7.71 eV, at the zone-boundary point k = (0, 0.5, 1). On this structure r²SCAN's gap is 5.95 eV, and its least direct gap is 6.33 eV. Here k is in the reciprocal axes of the conventional cell."]}, "run_times": {"this_calculation": ["r²SCAN single point, 4 runs (10 atoms): from 4 s (32 k-points) to 36 s (432 k-points) on 4 vCPUs (Intel Xeon), summing to 83 s.", "r²SCAN relaxation (10 atoms, 98 k-points, 6 steps): 21 s on 4 vCPUs (Intel Xeon).", "HSEsol relaxation (10 atoms, 32 k-points, 6 steps): 28 s on 16 vCPUs (Intel Xeon).", "r²SCAN single point with band energies, 3 runs (10 atoms, 98 k-points): from 7 s (bands at 26 k-points) to 20 s (bands at 140 k-points) on 4 vCPUs (Intel Xeon), summing to 41 s.", "HSEsol single point with band energies (10 atoms, 4×4×4 k-mesh, bands at 3 k-points): 14 s on 16 vCPUs (Intel Xeon).", "Together these used 21 vCPU-minutes."]}}